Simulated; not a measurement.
{"subject": "Diffusion of S in place of W, with one W vacancy, along the (112)[1-10] symmetric tilt boundary of WSi2 (C11b)", "series": ["Vacancies, alone or with a guest, diffusing along the (112)[1-10] symmetric tilt boundary of WSi2 (C11b), in which the moving element changes", "Diffusion of S in place of W, with one W vacancy, along grain boundaries of WSi2 (C11b), in which the boundary changes"], "method": "Plane-wave PAW r²SCAN, at a cutoff of 330 eV, with no spin–orbit coupling, zero-point energy, tunnelling or entropy. The periodic cell has 168 sites and one defect, 9.1 Å from its images. Its size is fixed, as are the atoms at its second boundary, 14.1 Å away. The perfect crystal's cell has 81 sites, and meshes that are about as dense. The perfect crystal's lowest form was also relaxed in r²SCAN in a cell of 432 sites. That changes its lowest energy by -0.19 eV in r²SCAN, -0.19 eV in PBEsol and -0.20 eV in RPBE, and the segregation energies count from there. The perfect crystal's barriers are still the smaller cell's. A learned potential proposed the defect's forms and the hops between them, some of several atoms at once, within about 4.5 Å of the boundary. An optimiser of ours then relaxed on r²SCAN's forces the forms that might be lowest, and the forms and saddles of the lowest routes, aiming at 0.03 eV/Å, on 5 k-points and with a Gaussian smearing of 0.25 eV. Those runs had no spin. It passed by those of the host's hops that the potential, corrected by the case's DFT results, put about 0.3 eV or more under their route's top. For some lesser hop it found only a path that stays under the route's top, and no saddle. Hops in which atoms pass from site to site in a ring round the cell, or that take an antisite about half its width from the rest of the defect, were left out. Each relaxed hop was traced from end to end, in steps that move no atom by more than about 1 Å, so a short one may have no points but its ends and its top. No frequencies were calculated. Each energy is a single point on 24 k-points, with a search for lower electronic states, extrapolated from a smearing of 0.15 eV. There the program solves a few k-points and interpolates to the rest, and the search's trials take a coarser mesh. The other methods are such single points on r²SCAN's deciding structures, on 24 k-points, scaled to their own volume of WSi2: PBEsol (330 eV, lengths × 0.9988) and RPBE (330 eV, lengths × 1.011). Lengths, charges and moments are r²SCAN's. A route is a chain of hops that carries S on without end, at least partly along the named direction, and its migration barrier is its highest point over that defect's lowest form. A guest and its vacancy or extra atom travel together, within about half the cell's width, so routes on which they part are left out. Of the host's atoms only W was sent from site to site, so forms and routes with antisites weren't sought, though any that turned up count. They could raise or lower the barrier. Each migration barrier counts from the lowest state in its own cell, so where the boundary binds the mover it can have a higher one than the crystal and still carry more.", "known_errors": "In random cases without a gap, a second search, twice as hard and on another potential, changed the easiest direction's value by 0.03 eV on average (2% of the mean value), and by over 0.1 eV in 4 of 32, and the other direction's by 0.02 eV on average (1% of the mean value), and by over 0.1 eV in 3 of 32. In tests, mostly of metals' grain boundaries, a new search in a cell of about twice the area changed the easiest direction's value by 0.15 eV on average (8% of the mean value), and by over 0.1 eV in 7 of 12, and the other direction's by 0.13 eV on average (6% of the mean value), and by over 0.1 eV in 3 of 11. One ordered boundary or interface at 0 K isn't a real one, which is more disordered and has many routes. In MoSi2 and WSi2 a defect's energy can converge slowly with the cell's size. So a weak binding's sign may differ at a lower coverage. ", "lab_check": "Too few measurements could be compared to pass or fail our migration barriers in conducting compounds. The mean error of r²SCAN was 1.56 eV for 3 loosely measured activation energies of guests in films of TiN (205% of their size, with all of ours too high). Such measurements disagree widely, and a film may have open gaps between its grains.", "clean_boundary": {"method": "r²SCAN", "crystal": "C11b", "disorientation_deg": 60.27, "energy_J_m2": 1.663, "excess_volume_A": 0.39, "work_of_separation_J_m2": 3.43, "roomiest_hole_radius_A": 2.3, "roomiest_hole_radius_in_the_bulk_A": 1.74, "repeat_in_coincidence_cells": 1, "found_by": "A search of 8,055 trials on interatomic potentials, ranked by the learned PET-MAD, varied the grains' slide, the boundary's number of atoms and its repeat, at the crystal's composition. r²SCAN relaxed the lowest candidates, and this is the lowest of those that ended soundly, or the simplest that ties with it. Another form lies within 3% of its energy."}, "doubts": ["At the boundary a lone W vacancy's lowest route passes through antisites in r²SCAN. Those weren't sought systematically beside the guest, so the guest's barrier may be too high, and its values don't compare with that vacancy's.", "Some of these results are doubtful; see the notes after them."], "in_the_perfect_crystal": [{"defect": "S in place of W, with one W vacancy", "searched": {"PET-MAD": {"starts": 20, "forms": 23, "paths": 232}, "r²SCAN": {"forms": 2, "paths": 1, "further_tops_looked_at": 4}}, "forms": [{"form": "A", "S": {"neighbours_A": {"Si": [2.26, 2.27, 2.27, 2.27]}, "next_atom_beyond_those_A": 2.9, "Voronoi_volume_A3": 15.6, "from_the_nearest_W_site_A": 1.14, "Bader_charge_e": -1.59}, "emptiest_W_site_before_it_was_emptied": {"neighbours_A": {"Si": [2.61, 2.61, 2.61, 2.61, 2.61, 2.61, 2.61, 2.61, 2.61, 2.61], "W": [3.21, 3.21, 3.21, 3.21]}, "next_atom_beyond_those_A": 4.14, "Voronoi_volume_A3": 13.4}, "nearest_atom_to_that_site_now_A": 2.07, "S_to_that_A": 2.07, "over_the_lowest_form_eV": {"r²SCAN": 0.0}}, {"form": "B", "S": {"neighbours_A": {"Si": [2.08, 2.27, 2.37, 2.38, 2.64]}, "next_atom_beyond_those_A": 3.01, "Voronoi_volume_A3": 13.8, "from_the_nearest_W_site_A": 0.86, "Bader_charge_e": -1.59}, "emptiest_W_site_before_it_was_emptied": {"neighbours_A": {"Si": [2.61, 2.61, 2.61, 2.61, 2.61, 2.61, 2.61, 2.61, 2.61, 2.61], "W": [3.21, 3.21, 3.21, 3.21]}, "next_atom_beyond_those_A": 4.14, "Voronoi_volume_A3": 13.4}, "nearest_atom_to_that_site_now_A": 2.4, "S_to_that_A": 4.39, "over_the_lowest_form_eV": {"r²SCAN": 0.37}}], "main_hops": [{"hop": 1, "between_forms": ["B", "A"], "atoms_that_move_A": [["W", 3.3], ["S", 2.08]], "S_at_the_top": {"neighbours_A": {"Si": [2.2, 2.22, 2.3, 2.48], "W": [2.36]}, "next_atom_beyond_those_A": 3.08, "Voronoi_volume_A3": 14.9, "Bader_charge_e": -1.5}, "top_over_its_two_ends_eV": {"r²SCAN": [5.66, 6.04]}, "top_over_the_lowest_form_eV": {"r²SCAN": 6.04}}], "lowest_route_in_any_direction": {"hops_in_a_repeat": 5, "repeat_A": 3.21, "highest_hop": 1, "migration_barrier_eV": {"r²SCAN": 6.04, "PBEsol": 5.89, "RPBE": 5.55}}}], "at_the_boundary": [{"defect": "S in place of W, with one W vacancy", "searched": {"PET-MAD": {"starts": 59, "forms": 225, "paths": 715}, "r²SCAN": {"forms": 80, "paths": 17, "further_tops_looked_at": 49}}, "forms": [{"form": "A", "S": {"height_A": 0.0, "neighbours_A": {"Si": [2.15], "W": [2.48, 2.48]}, "next_atom_beyond_those_A": 3.37, "Voronoi_volume_A3": 20.8, "from_the_nearest_W_site_A": 2.17}, "emptiest_W_site_before_it_was_emptied": {"height_A": 0.0, "neighbours_A": {"Si": [2.59, 2.59, 2.66, 2.66, 2.73, 2.73, 2.73, 2.73, 2.76, 2.76]}, "next_atom_beyond_those_A": 3.38, "Voronoi_volume_A3": 15.7}, "nearest_atom_to_that_site_now_A": 2.04, "S_to_that_A": 2.38, "host_atoms_well_off_their_sites": 2, "over_the_lowest_form_eV": {"r²SCAN": 0.0}}, {"form": "B", "S": {"height_A": 0.0, "neighbours_A": {"Si": [2.33], "W": [2.42, 2.48, 2.48]}, "next_atom_beyond_those_A": 3.43, "Voronoi_volume_A3": 19.0, "from_the_nearest_W_site_A": 2.25}, "emptiest_W_site_before_it_was_emptied": {"height_A": 0.0, "neighbours_A": {"Si": [2.59, 2.59, 2.66, 2.66, 2.73, 2.73, 2.73, 2.73, 2.76, 2.76]}, "next_atom_beyond_those_A": 3.38, "Voronoi_volume_A3": 15.7}, "nearest_atom_to_that_site_now_A": 2.11, "S_to_that_A": 5.01, "host_atoms_well_off_their_sites": 2, "over_the_lowest_form_eV": {"r²SCAN": 0.53}}, {"form": "C", "S": {"height_A": 0.0, "neighbours_A": {"Si": [2.15], "W": [2.5, 2.5]}, "next_atom_beyond_those_A": 3.39, "Voronoi_volume_A3": 20.9, "from_the_nearest_W_site_A": 2.21}, "emptiest_W_site_before_it_was_emptied": {"height_A": 0.0, "neighbours_A": {"Si": [2.59, 2.59, 2.66, 2.66, 2.73, 2.73, 2.73, 2.73, 2.76, 2.76]}, "next_atom_beyond_those_A": 3.38, "Voronoi_volume_A3": 15.7}, "nearest_atom_to_that_site_now_A": 2.34, "S_to_that_A": 2.34, "host_atoms_well_off_their_sites": 2, "over_the_lowest_form_eV": {"r²SCAN": 1.28}}, {"form": "D", "S": {"height_A": 0.02, "neighbours_A": {"Si": [2.29], "W": [2.38, 2.43, 2.44]}, "next_atom_beyond_those_A": 3.3, "Voronoi_volume_A3": 18.0, "from_the_nearest_W_site_A": 2.21}, "emptiest_W_site_before_it_was_emptied": {"height_A": 2.21, "neighbours_A": {"Si": [2.46, 2.55, 2.56, 2.6, 2.6, 2.62, 2.63, 2.64, 2.64]}, "next_atom_beyond_those_A": 3.16, "Voronoi_volume_A3": 14.6}, "nearest_atom_to_that_site_now_A": 2.16, "S_to_that_A": 4.11, "host_atoms_well_off_their_sites": 2, "over_the_lowest_form_eV": {"r²SCAN": 1.49}}, {"form": "E", "S": {"height_A": 0.12, "neighbours_A": {"Si": [2.14, 2.57, 2.64], "W": [2.5, 2.65]}, "next_atom_beyond_those_A": 2.91, "Voronoi_volume_A3": 17.0, "from_the_nearest_W_site_A": 1.23}, "emptiest_W_site_before_it_was_emptied": {"height_A": 2.21, "neighbours_A": {"Si": [2.46, 2.55, 2.56, 2.6, 2.6, 2.62, 2.63, 2.64, 2.64]}, "next_atom_beyond_those_A": 3.16, "Voronoi_volume_A3": 14.6}, "nearest_atom_to_that_site_now_A": 1.93, "S_to_that_A": 4.64, "host_atoms_well_off_their_sites": 1, "over_the_lowest_form_eV": {"r²SCAN": 2.35}}, {"form": "F", "S": {"height_A": 0.06, "neighbours_A": {"Si": [2.26], "W": [2.39, 2.4, 2.49]}, "next_atom_beyond_those_A": 3.31, "Voronoi_volume_A3": 18.3, "from_the_nearest_W_site_A": 2.27}, "emptiest_W_site_before_it_was_emptied": {"height_A": 0.0, "neighbours_A": {"Si": [2.59, 2.59, 2.66, 2.66, 2.73, 2.73, 2.73, 2.73, 2.76, 2.76]}, "next_atom_beyond_those_A": 3.38, "Voronoi_volume_A3": 15.7}, "nearest_atom_to_that_site_now_A": 2.01, "S_to_that_A": 4.92, "host_atoms_well_off_their_sites": 3, "over_the_lowest_form_eV": {"r²SCAN": 2.7}}, {"form": "G", "S": {"height_A": 0.15, "neighbours_A": {"W": [2.31, 2.46, 2.52], "Si": [2.42, 2.57, 2.68]}, "next_atom_beyond_those_A": 3.06, "Voronoi_volume_A3": 16.6, "from_the_nearest_W_site_A": 1.58, "Bader_charge_e": -1.0}, "antisites": ["W on Si, 2.7 Å from the empty site"], "atoms_between_sites": ["S", "Si"], "element_of_the_empty_site": "W", "emptiest_W_site_before_it_was_emptied": {"height_A": 0.0, "neighbours_A": {"Si": [2.59, 2.59, 2.66, 2.66, 2.73, 2.73, 2.73, 2.73, 2.76, 2.76]}, "next_atom_beyond_those_A": 3.38, "Voronoi_volume_A3": 15.7}, "nearest_atom_to_that_site_now_A": 2.31, "S_to_that_A": 3.31, "host_atoms_well_off_their_sites": 2, "over_the_lowest_form_eV": {"r²SCAN": 4.54}}, {"form": "H", "S": {"height_A": 0.18, "neighbours_A": {"Si": [2.3], "W": [2.39, 2.41, 2.42]}, "next_atom_beyond_those_A": 3.12, "Voronoi_volume_A3": 17.2, "from_the_nearest_W_site_A": 2.27}, "emptiest_W_site_before_it_was_emptied": {"height_A": 0.0, "neighbours_A": {"Si": [2.59, 2.59, 2.66, 2.66, 2.73, 2.73, 2.73, 2.73, 2.76, 2.76]}, "next_atom_beyond_those_A": 3.38, "Voronoi_volume_A3": 15.7}, "nearest_atom_to_that_site_now_A": 2.09, "S_to_that_A": 4.97, "host_atoms_well_off_their_sites": 4, "over_the_lowest_form_eV": {"r²SCAN": 4.85}}], "main_hops": [{"hop": 1, "between_forms": ["D", "E"], "atoms_that_move_A": [["Si", 2.19], ["Si", 1.76], ["S", 1.16], ["Si", 0.93]], "S_at_the_top": {"height_A": 0.08, "neighbours_A": {"Si": [2.27], "W": [2.36, 2.44]}, "next_atom_beyond_those_A": 2.81, "Voronoi_volume_A3": 18.0}, "top_over_its_two_ends_eV": {"r²SCAN": [1.79, 0.93]}, "top_over_the_lowest_form_eV": {"r²SCAN": 3.29}}, {"hop": 2, "between_forms": ["H", "F"], "atoms_that_move_A": [["W", 1.89], ["Si", 1.27], ["Si", 0.86], ["Si", 0.81]], "W_at_the_top": {"height_A": 0.82, "neighbours_A": {"S": [2.29], "Si": [2.39, 2.39, 2.39]}, "next_atom_beyond_those_A": 2.68, "Voronoi_volume_A3": 16.0}, "top_over_its_two_ends_eV": {"r²SCAN": [0.61, 2.75]}, "top_over_the_lowest_form_eV": {"r²SCAN": 5.46}}, {"hop": 3, "between_forms": ["D", "G"], "atoms_that_move_A": [["W", 3.38], ["Si", 2.05], ["Si", 2.04], ["Si", 1.2], ["Si", 1.15], ["S", 1.14]], "S_at_the_top": {"height_A": 0.02, "neighbours_A": {"W": [2.4, 2.53, 2.55], "Si": [2.61]}, "next_atom_beyond_those_A": 2.91, "Voronoi_volume_A3": 18.5}, "top_over_its_two_ends_eV": {"r²SCAN": [4.29, 1.24]}, "top_over_the_lowest_form_eV": {"r²SCAN": 5.78}}, {"hop": 4, "between_forms": ["B", "C"], "atoms_that_move_A": [["W", 4.36]], "W_at_the_top": {"height_A": 0.0, "neighbours_A": {"Si": [2.26, 2.26, 2.41, 2.41], "S": [2.36]}, "next_atom_beyond_those_A": 3.04, "Voronoi_volume_A3": 16.0, "Bader_charge_e": -0.2}, "top_over_its_two_ends_eV": {"r²SCAN": [5.37, 4.62]}, "top_over_the_lowest_form_eV": {"r²SCAN": 5.9}}], "lowest_route_along_[1-10]": {"hops_in_a_repeat": 40, "repeat_A": {"[1-10]": 9.08, "[11-1]": 0.0}, "highest_hop": 2, "migration_barrier_eV": {"r²SCAN": 5.46, "PBEsol": 5.06, "RPBE": 4.79}}, "lowest_route_along_[11-1]": {"hops_in_a_repeat": 17, "repeat_A": {"[1-10]": 0.0, "[11-1]": 4.51}, "highest_hop": 4}}], "result": {"in the perfect crystal": {"migration_barrier_eV": {"r²SCAN": 6.04, "PBEsol": 5.89, "RPBE": 5.55}}, "along [1-10]": {"migration_barrier_eV": {"r²SCAN": 5.46, "PBEsol": 5.06, "RPBE": 4.79}}, "segregation_energy_eV_negative_if_bound": {"r²SCAN": -3.9, "PBEsol": -3.45, "RPBE": -3.33}, "easiest_top_over_the_lowest_state_in_the_perfect_crystal_eV": {"r²SCAN": 1.56, "PBEsol": 1.61, "RPBE": 1.46}, "easiest_direction_less_the_perfect_crystal_eV": {"r²SCAN": -0.58, "PBEsol": -0.83, "RPBE": -0.76}, "with_the_segregation_energy_counted": {"about": "That difference plus the segregation energy is the change in the activation energy of the flux that this defect carries, while it's dilute and in equilibrium with the perfect crystal. A strongly bound one soon fills its sites, and then gains less. Another defect may carry more.", "easiest_direction_less_the_perfect_crystal_eV": {"r²SCAN": -4.48, "PBEsol": -4.28, "RPBE": -4.08}, "agreement": "The methods agree on the sign. In r²SCAN, PBEsol and RPBE that flux has a lower activation energy along the boundary. They span 0.40 eV, or 9% of the largest."}, "log10_rates": {"about": "The common logarithm of (kT/h) exp(−E/kT), per second, with that migration barrier as E. The prefactor is assumed, and entropies and correlation are left out, so it may be off by a few powers of ten. It's for a defect that is already there.", "at_100_C": {"easiest direction": {"r²SCAN": -60.9, "PBEsol": -55.4, "RPBE": -51.8, "spread": 9.1}, "perfect crystal": {"r²SCAN": -68.7, "PBEsol": -66.7, "RPBE": -62.1, "spread": 6.6}}, "at_400_C": {"easiest direction": {"r²SCAN": -27.7, "PBEsol": -24.7, "RPBE": -22.7, "spread": 5.0}, "perfect crystal": {"r²SCAN": -32.1, "PBEsol": -31.0, "RPBE": -28.4, "spread": 3.7}}}}, "structures": {"of": "S in place of W, with one W vacancy, at the boundary, relaxed in r²SCAN", "cell_A": [[9.0838, 0.0, 0.0], [4.5419, 9.0292, 0.0], [0.0, 0.0, 28.2656]], "boundary_at_z_A": 14.13, "symbols": "Si Si Si Si Si Si Si Si Si Si Si Si Si Si Si Si W W W W Si Si Si Si Si Si Si Si Si Si Si Si Si Si Si Si Si Si Si Si Si Si Si Si Si Si Si Si Si Si Si Si Si Si Si Si Si Si Si Si Si Si Si Si Si Si Si Si Si Si Si Si Si Si Si Si Si Si Si Si Si Si Si Si Si Si Si Si Si Si Si Si Si Si Si Si Si Si Si Si Si Si Si Si Si Si Si Si Si Si Si Si Si Si Si Si W W W W W W W W W W W W W W W W W W W W W W W W W W W W W W W W W W W W W W W W W W W W W W W W W W S", "lowest_form_A": [[3.41, 3.99, 1.12], [1.14, 2.72, 1.34], [1.14, 2.72, 26.92], [3.41, 3.99, 27.15], [7.95, 3.99, 1.12], [5.68, 2.72, 1.34], [5.68, 2.72, 26.92], [7.95, 3.99, 27.15], [7.95, 8.51, 1.12], [5.68, 7.23, 1.34], [5.68, 7.23, 26.92], [7.95, 8.51, 27.15], [12.49, 8.51, 1.12], [10.22, 7.23, 1.34], [10.22, 7.23, 26.92], [12.49, 8.51, 27.15], [1.14, 0.5, 0.0], [5.68, 0.5, 0.0], [5.68, 5.01, 0.0], [10.22, 5.01, 0.0], [1.14, 0.54, 2.76], [3.41, 3.94, 3.56], [3.41, 1.68, 4.75], [1.14, 0.54, 5.42], [1.13, 2.82, 6.7], [3.41, 1.69, 7.4], [3.42, 3.97, 8.74], [1.13, 2.81, 9.28], [1.13, 0.53, 10.56], [3.43, 4.04, 11.46], [3.48, 1.78, 12.7], [1.1, 0.51, 13.01], [1.1, 0.51, 15.25], [3.48, 1.78, 15.56], [3.43, 4.04, 16.81], [1.13, 0.53, 17.7], [1.13, 2.81, 18.98], [3.42, 3.97, 19.53], [3.41, 1.69, 20.86], [1.13, 2.82, 21.57], [1.14, 0.54, 22.85], [3.41, 1.68, 23.51], [3.41, 3.94, 24.71], [1.14, 0.54, 25.51], [5.68, 0.54, 2.76], [7.95, 3.94, 3.55], [7.95, 1.68, 4.75], [5.68, 0.55, 5.42], [5.68, 2.83, 6.72], [7.94, 1.68, 7.39], [7.94, 3.97, 8.72], [5.68, 2.84, 9.36], [5.67, 0.57, 10.58], [7.93, 4.0, 11.41], [7.94, 1.77, 12.64], [5.7, 0.49, 13.01], [5.7, 0.49, 15.26], [7.94, 1.77, 15.62], [7.93, 4.0, 16.86], [5.67, 0.57, 17.69], [5.68, 2.84, 18.91], [7.94, 3.97, 19.54], [7.94, 1.68, 20.88], [5.68, 2.83, 21.55], [5.68, 0.55, 22.85], [7.95, 1.68, 23.52], [7.95, 3.94, 24.71], [5.68, 0.54, 25.5], [5.68, 5.05, 2.76], [7.95, 8.46, 3.55], [7.95, 6.2, 4.75], [5.68, 5.06, 5.43], [5.68, 7.34, 6.71], [7.95, 6.2, 7.4], [7.94, 8.48, 8.71], [5.68, 7.31, 9.37], [5.67, 5.08, 10.72], [7.94, 8.48, 11.38], [7.9, 6.3, 12.71], [3.32, 6.21, 12.72], [5.44, 6.0, 14.13], [7.9, 6.3, 15.55], [7.94, 8.48, 16.89], [5.67, 5.08, 17.54], [5.68, 7.31, 18.9], [7.94, 8.48, 19.56], [7.95, 6.2, 20.86], [5.68, 7.34, 21.55], [5.68, 5.06, 22.84], [7.95, 6.2, 23.51], [7.95, 8.46, 24.71], [5.68, 5.05, 25.5], [10.22, 5.05, 2.76], [12.49, 8.46, 3.55], [12.49, 6.2, 4.75], [10.22, 5.06, 5.41], [10.22, 7.34, 6.71], [12.49, 6.2, 7.4], [12.49, 8.48, 8.7], [10.22, 7.34, 9.35], [10.25, 5.07, 10.54], [12.48, 8.46, 11.37], [9.9, 5.02, 12.98], [10.76, 2.93, 14.13], [9.9, 5.02, 15.29], [12.41, 6.21, 15.55], [12.48, 8.46, 16.89], [10.25, 5.07, 17.73], [10.22, 7.34, 18.92], [12.49, 8.48, 19.56], [12.49, 6.2, 20.87], [10.22, 7.34, 21.56], [10.22, 5.06, 22.86], [12.49, 6.2, 23.51], [12.49, 8.46, 24.71], [10.22, 5.06, 25.51], [3.41, 1.68, 2.21], [1.14, 2.81, 4.09], [3.41, 3.95, 6.1], [1.14, 0.56, 8.01], [3.4, 1.7, 10.02], [1.12, 2.78, 11.83], [1.12, 2.78, 16.43], [3.4, 1.7, 18.24], [1.14, 0.56, 20.26], [3.41, 3.95, 22.16], [1.14, 2.81, 24.18], [3.41, 1.68, 26.06], [7.95, 1.68, 2.21], [5.68, 2.81, 4.09], [7.95, 3.95, 6.1], [5.67, 0.56, 8.02], [7.95, 1.69, 10.0], [5.69, 2.78, 11.91], [5.66, 7.33, 11.97], [5.69, 2.78, 16.36], [7.95, 1.69, 18.26], [5.67, 0.56, 20.25], [7.95, 3.95, 22.17], [5.68, 2.81, 24.17], [7.95, 1.68, 26.06], [7.95, 6.19, 2.21], [5.68, 7.32, 4.09], [7.95, 8.46, 6.1], [5.68, 5.08, 8.04], [7.95, 6.23, 10.01], [7.96, 8.51, 14.13], [5.66, 7.33, 16.3], [7.95, 6.23, 18.26], [5.68, 5.08, 20.23], [7.95, 8.46, 22.17], [5.68, 7.32, 24.17], [7.95, 6.19, 26.06], [12.49, 6.19, 2.21], [10.22, 7.32, 4.09], [12.49, 8.46, 6.09], [10.22, 5.08, 8.0], [12.49, 6.23, 10.0], [10.21, 7.34, 11.89], [12.5, 8.54, 14.13], [10.21, 7.33, 16.38], [12.49, 6.23, 18.26], [10.22, 5.08, 20.26], [12.49, 8.46, 22.17], [10.22, 7.32, 24.18], [12.49, 6.19, 26.06], [5.78, 3.88, 14.13]], "top_of_the_easiest_route_A": [[3.41, 3.99, 1.12], [1.14, 2.72, 1.34], [1.14, 2.72, 26.92], [3.41, 3.99, 27.15], [7.95, 3.99, 1.12], [5.68, 2.72, 1.34], [5.68, 2.72, 26.92], [7.95, 3.99, 27.15], [7.95, 8.51, 1.12], [5.68, 7.23, 1.34], [5.68, 7.23, 26.92], [7.95, 8.51, 27.15], [12.49, 8.51, 1.12], [10.22, 7.23, 1.34], [10.22, 7.23, 26.92], [12.49, 8.51, 27.15], [1.14, 0.5, 0.0], [5.68, 0.5, 0.0], [5.68, 5.01, 0.0], [10.22, 5.01, 0.0], [1.13, 0.55, 2.76], [3.4, 3.95, 3.55], [3.39, 1.7, 4.74], [1.12, 0.56, 5.42], [1.12, 2.84, 6.69], [3.39, 1.71, 7.37], [3.38, 4.0, 8.7], [1.11, 2.84, 9.29], [1.11, 0.61, 10.68], [3.36, 4.03, 11.39], [5.54, 5.04, 13.06], [4.84, 2.47, 14.2], [1.16, 2.05, 14.08], [3.19, 1.37, 15.71], [3.45, 3.93, 16.9], [1.12, 0.5, 17.54], [1.16, 2.75, 18.94], [3.42, 3.94, 19.57], [3.43, 1.66, 20.89], [1.15, 2.79, 21.57], [1.14, 0.52, 22.85], [3.42, 1.67, 23.53], [3.42, 3.93, 24.72], [1.14, 0.53, 25.51], [5.67, 0.55, 2.75], [7.94, 3.95, 3.55], [7.94, 1.7, 4.74], [5.66, 0.56, 5.4], [5.66, 2.85, 6.69], [7.93, 1.71, 7.39], [7.93, 4.0, 8.69], [5.65, 2.84, 9.3], [5.65, 0.58, 10.58], [7.89, 4.03, 11.36], [7.98, 1.71, 12.66], [3.22, 1.75, 12.54], [5.85, 0.62, 13.06], [7.85, 1.64, 15.5], [7.96, 3.86, 16.99], [5.74, 0.55, 17.52], [5.69, 2.78, 18.95], [7.96, 3.91, 19.59], [7.96, 1.65, 20.88], [5.69, 2.8, 21.57], [5.69, 0.53, 22.85], [7.96, 1.67, 23.52], [7.96, 3.93, 24.72], [5.68, 0.53, 25.51], [5.67, 5.06, 2.76], [7.94, 8.47, 3.55], [7.94, 6.21, 4.74], [5.66, 5.08, 5.41], [5.66, 7.36, 6.7], [7.93, 6.23, 7.4], [7.92, 8.52, 8.72], [5.66, 7.38, 9.37], [5.66, 5.12, 10.58], [7.92, 8.53, 11.38], [9.59, 7.86, 14.18], [7.93, 6.33, 12.78], [5.86, 5.27, 15.27], [8.33, 5.81, 15.65], [8.08, 8.42, 17.16], [5.7, 5.08, 17.72], [5.7, 7.31, 18.82], [7.96, 8.44, 19.62], [7.96, 6.17, 20.89], [5.69, 7.32, 21.54], [5.69, 5.04, 22.86], [7.96, 6.18, 23.52], [7.96, 8.45, 24.72], [5.68, 5.05, 25.51], [10.21, 5.06, 2.75], [12.48, 8.47, 3.55], [12.48, 6.22, 4.74], [10.2, 5.08, 5.4], [10.2, 7.36, 6.69], [12.48, 6.23, 7.39], [12.47, 8.51, 8.69], [10.19, 7.36, 9.3], [10.18, 5.12, 10.57], [12.47, 8.5, 11.34], [12.44, 6.23, 12.7], [10.14, 5.02, 13.1], [10.8, 4.93, 15.25], [12.67, 6.34, 15.62], [12.5, 8.43, 16.82], [10.24, 5.01, 17.69], [10.25, 7.32, 18.97], [12.52, 8.44, 19.55], [12.52, 6.18, 20.88], [10.24, 7.31, 21.58], [10.23, 5.04, 22.86], [12.5, 6.18, 23.52], [12.5, 8.45, 24.72], [10.23, 5.04, 25.51], [3.4, 1.68, 2.2], [1.12, 2.82, 4.08], [3.39, 3.97, 6.08], [1.12, 0.59, 8.02], [3.4, 1.73, 9.97], [1.07, 2.9, 11.82], [1.11, 2.77, 16.38], [3.43, 1.66, 18.28], [1.16, 0.53, 20.24], [3.41, 3.92, 22.19], [1.14, 2.79, 24.19], [3.41, 1.67, 26.07], [7.94, 1.68, 2.2], [5.67, 2.82, 4.08], [7.93, 3.97, 6.08], [5.66, 0.59, 7.99], [7.91, 1.74, 9.99], [5.65, 2.85, 11.88], [7.88, 3.92, 14.04], [5.72, 2.88, 16.4], [7.97, 1.65, 18.27], [5.69, 0.53, 20.26], [7.97, 3.92, 22.19], [5.69, 2.79, 24.19], [7.95, 1.67, 26.06], [7.94, 6.2, 2.2], [5.67, 7.33, 4.08], [7.93, 8.48, 6.09], [5.66, 5.11, 8.01], [7.91, 6.25, 10.0], [5.64, 7.39, 11.96], [7.32, 7.86, 14.96], [7.98, 6.15, 18.31], [5.69, 5.04, 20.29], [7.96, 8.44, 22.2], [5.69, 7.31, 24.18], [7.96, 6.19, 26.06], [12.48, 6.2, 2.2], [10.21, 7.33, 4.08], [12.48, 8.48, 6.08], [10.2, 5.11, 8.0], [12.48, 6.26, 9.99], [10.23, 7.34, 11.85], [12.28, 8.39, 14.06], [10.25, 7.2, 16.44], [12.52, 6.18, 18.29], [10.24, 5.05, 20.26], [12.5, 8.44, 22.18], [10.23, 7.31, 24.18], [12.5, 6.19, 26.06], [5.49, 8.79, 13.95]]}, "notes_on_the_results": {"doubts": ["For S in place of W, with one W vacancy, at the boundary: its route along [1-10] passes a form with an atom on another element's site, and such routes weren't sought systematically.", "For S in place of W, with one W vacancy, at the boundary: its route along [11-1] passes a form with an atom on another element's site, and such routes weren't sought systematically.", "In the perfect crystal a lone W vacancy's lowest route passes through antisites in r²SCAN. Those weren't sought systematically beside the guest, so the guest's barrier may be too high, and its values don't compare with that vacancy's."]}, "run_times": ["search for forms and paths on the learned potential PET-MAD (167 atoms): 8,645 s on 16 vCPUs (AMD EPYC).", "force constants on the learned potential PET-MAD, from which DFT's optimiser starts, 16 runs (167 atoms): 51 to 628 s each on 8 vCPUs (AMD EPYC, Intel Xeon).", "r²SCAN relaxations of forms, paths and saddles in the DFT code, 21 runs (167 atoms): 37 to 500 s each on one H100.", "search for forms and paths on the learned potential PET-MAD, 21 runs (80 to 167 atoms): 2 to 3,872 s each on 8 vCPUs (AMD EPYC, Intel Xeon).", "r²SCAN single point, with a search for lower electronic states, in the DFT code, 14 runs (167 to 432 atoms): 31 to 53 s each on one H100.", "PBEsol stresses of the perfect crystal, for its lattice, in the DFT code (3 atoms): 22 s on 16 vCPUs (AMD EPYC).", "PBEsol single point, with a search for lower electronic states, in the DFT code, 5 runs (167 to 432 atoms): 22 to 29 s each on one H100.", "RPBE stresses of the perfect crystal, for its lattice, in the DFT code (3 atoms): 25 s on 16 vCPUs (AMD EPYC).", "RPBE single point, with a search for lower electronic states, in the DFT code, 5 runs (167 to 432 atoms): 21 to 31 s each on one H100.", "r²SCAN single point, with a search for lower electronic states, in the DFT code (168 atoms): 41 s on one H200.", "PBEsol single point, with a search for lower electronic states, in the DFT code (168 atoms): 23 s on one H200.", "RPBE single point, with a search for lower electronic states, in the DFT code (168 atoms): 29 s on one H200.", "r²SCAN relaxations of forms, paths and saddles in the DFT code, 5 runs (80 atoms): 50 to 581 s each on 8 vCPUs (AMD EPYC 9755, Intel Xeon, Intel Xeon 6975P-C).", "r²SCAN single point, with a search for lower electronic states, in the DFT code, 5 runs (80 to 81 atoms): 194 to 401 s each on 8 vCPUs (AMD EPYC, AMD EPYC 9755).", "PBEsol single point, with a search for lower electronic states, in the DFT code, 4 runs (80 to 81 atoms): 87 to 169 s each on 8 vCPUs (AMD EPYC, AMD EPYC 9755, Intel Xeon 6975P-C).", "RPBE single point, with a search for lower electronic states, in the DFT code, 4 runs (80 to 81 atoms): 112 to 167 s each on 8 vCPUs (AMD EPYC, AMD EPYC 9755, Intel Xeon 6975P-C).", "r²SCAN relaxation (80 atoms): 43 s on 8 vCPUs (AMD EPYC 9755).", "r²SCAN relaxation (431 atoms): 15 s on one H100."]}